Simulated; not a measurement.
{"formula": "Mg2MnI6", "space_group": "P-31m", "property": "refractive index and optical absorption", "method": {"name": "r²SCAN+U+rVV10 by independent particles, moved to HSE06's gap, without excitons, local fields, phonons or spin–orbit coupling", "program": "dft", "known_error": "We have no test on magnets, and in our tests on 54 other crystals with direct gaps over 1.2 eV, it missed the refractive index measured below the gap by 3% on average."}, "notes": ["In a magnet one shift for all transitions is crude, and those within an ion's own shell, which colour many such crystals, are missing. Local fields would lower the index and the absorption most for light polarised perpendicular to its layers. In our tests on four layered semiconductors, that index less the one within the layers was 0.2 to 0.6 too high, so a large birefringence may be half the real one, and a small one many times too small or of the wrong sign. If p, d or f levels of I form a band edge, spin–orbit coupling mixes them, which can brighten a weak or forbidden transition, though not one that parity forbids.", "Spin–orbit coupling, which is left out, narrows the band gap by an estimated 0.17 eV, and may move the onsets by as much.", "The onsets share the error of HSE06's gap. We have no test on such magnets, and in our tests on 44 magnetic insulators of 3d metals HSE06 missed the measured gap by 0.7 eV on average.", "The remaining notes are on the crystal's structure and ground state.", "In our tests on five chlorides and bromides, the gap in r²SCAN with a U was up to 1.5 eV too narrow.", "With spin–orbit coupling a gap in r²SCAN+U+rVV10 is usually too narrow, so it needn't be nearer the real one than the gap without.", "r²SCAN+U+rVV10 can choose the wrong magnetic order, or give one to a crystal that really has none."], "caution": "Some of these results are doubtful; see the notes after them.", "structure": {"cell": {"a": 7.189, "c": 6.872}, "sites": [["Mg", "2c", "1/3", "2/3", 0], ["Mn", "1a", 0, 0, 0], ["I", "6k", 0.3332, 0, 0.2428]], "relaxed_in": "r²SCAN+U+rVV10 (U = 1.7 eV on Mn)", "starting_structure": "a calculated one from the Alexandria database"}, "values": {"refractive_index_at_long_wavelengths": 2.09, "electronic_permittivity": 4.35, "refractive_index_at_589_nm": 2.15, "refractive_index_at_589_nm_by_polarisation": {"across c": 2.17, "along c": 2.12}, "birefringence_at_long_wavelengths": 0.04, "birefringence_at_589_nm": 0.047, "abbe_number": 22, "onset_of_direct_absorption_at_1_per_μm_eV": 4.25, "onset_above_band_gap_eV": 0.31, "onset_of_direct_absorption_at_10_per_μm_eV": 4.68, "direct_absorption_at_589_nm_per_μm": 0, "efficiency_of_an_ideal_solar_cell_0.5_μm_thick_by_direct_absorption_percent": 0.0}, "ground_state": {"method": "r²SCAN+U+rVV10", "program": "dft", "energy_above_hull_meV_per_atom": 0, "magnetic_order": "antiferromagnetic"}, "notes_on_the_results": {"notes": ["Every transition is moved up by 0.52 eV, which makes the least direct gap 3.95 eV, as in HSE06. That is also its band gap, to within 0.02 eV.", "The transition across r²SCAN+U+rVV10's least direct gap is forbidden or nearly so: its Kane energy 2|p|²/m is under 0.01 eV. The first transition at that point whose mean Kane energy is 1 eV or more lies 1.44 eV higher.", "The polarisations' onsets lie close together: their spread, from where one reaches 1 per μm to where all do, is 0.04 eV.", "Up to 11 eV, the mean ε₂, smoothed by 0.1 eV, has a peak of 8.7 at 7.4 eV.", "The order of its spins splits polarisations that the given structure makes alike, so the spread of the onsets is unsure, and the birefringence may owe something to that order.", "The remaining notes are on the crystal's structure and ground state.", "The ground state's band edges weren't searched for again with spin–orbit coupling, so its gap with that may be too wide."]}, "run_times": {"this_property": ["HSE06 single point with band energies (18 atoms, 8 k-points, bands at 9 k-points, spin-polarised): 4.0 min on 16 vCPUs (Intel Xeon).", "r²SCAN+U+rVV10 single point with independent-particle optics (18 atoms, 96 k-points, 252 bands, k·p interpolation between the k-points, spin-polarised): 4.2 min on 16 vCPUs (Intel Xeon).", "r²SCAN+U+rVV10 single point with independent-particle optics (18 atoms, 96 k-points, 1 k-point for the optics, 53 empty bands, spin-polarised): 1.8 min on 16 vCPUs (Intel Xeon).", "Together these used 2.7 vCPU-hours."]}}